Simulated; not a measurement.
{"material": "amorphous Zr₀.₉Ta₀.₁O₂.₀₅ on Si", "family": "amorphous insulators on silicon, germanium and other cubic channels", "design": {"channel": "Si", "host": "Zr", "guest": "Ta", "share": 0.1, "nitrogen": 0}, "what": "one periodic stack of amorphous Zr₀.₉Ta₀.₁O₂.₀₅ and Si(001), with two interfaces", "formula": "Ta4Zr32O90Si88", "method": "A stack is periodic, with two abrupt interfaces on Si(001), and has no native oxide, interlayer, hydrogen or fixed charge. The insulator has just enough extra anions to take the electrons of the faces' cut bonds. The insulator was melted and quenched between the faces by the learned potential PET-MAD, with every mass set to 25 u, under restraints that keep the channel whole, its back bonds free of anions, the anions apart and the film unpolarised. Then r²SCAN relaxed it for up to about eight steps at one k-point, with the channel's inner planes held, and lined up the two sides by the potentials at their atoms. The insulator's edges are medians over 6 cells of the glass alone, which PET-MAD quenched and r²SCAN relaxed. They are from PBE0 with 1/ε∞ of exact exchange, in one snapshot of PET-MAD's zero-point and 300 K vibrations. The channel's edges are HSE06's at r²SCAN's lattice, with the valence edge raised as spin–orbit coupling raises r²SCAN's. The code is our DFT code, but for the channel's lattice and spin–orbit shift and the glass's ε∞, which are VASP's.", "check_against_measurements": {"summary": "This method failed its check, against internal photoemission from one group on 12 channels and photoemission from seven groups on silicon. Between channels, a change in the insulator's conduction edge over the channel's valence edge was 0.68 eV off (root mean square), where 0.5 was allowed and predicting no change gives 0.70. A change of insulator was 0.69 eV off for electrons, against 0.64, and 0.87 for holes, against 0.92. Without silica, both were about twice as far off as predicting no change. Against internal photoemission, the conduction edges of insulators other than silica lay 0.5 eV too low on silicon, on average, and 0.5 eV too high on germanium. Barriers for holes were 0.7 eV too high on average, and Al₂O₃'s and HfO₂'s on silicon 0.9 to 2.3 eV too high. Nine of the alloy channels weren't compared, SiGe among them. The channel's gap, which the barrier for electrons subtracts, is unchecked, as are the density, the permittivity and the bonds.", "properties": {}}, "caveats": ["The potential feels no long-range field, and it sets where the ions near the interface end up, and so the interface's dipole. Melting eight pairs again in r²SCAN moved their mean barriers by up to 0.7 eV, and the standard errors leave that out.", "A stack has a gap if r²SCAN gives it over 0.3 eV at its one k-point. The others are averaged in, and the mean is unsound if they are the majority.", "By our own rule, a cell is partly crystallised if its cations' strongest Bragg peak is over half a perfect crystal's. Glassy ones have 0.15 to 0.4 of it, and some lie between.", "The hybrid's gaps of these glasses can miss those of real films by about 2 eV either way. Silica's is 9.9 eV against a measured 8.9 (Afanas'ev and Stesmans, 2000)."], "why_null": "On silicon, melts by this potential put the conduction edges of Al₂O₃, AlN and ZrO₂ 0.9 to 1.7 eV below those from internal photoemission, so such melts' barriers are left null where the cations are mostly Al or mostly Zr.", "against_photoemission": "This very pair wasn't compared. In the check's ZrO₂ on Si, the insulator's conduction edge over the channel's valence edge is 0.57 eV below the median of 3 series of measurements (whose values span 1.0 eV), and the barrier for holes is 0.30 eV above the median of 3 series of measurements (whose values span 0.6 eV). This design may miss by another amount.", "this_stack": {"electron_barrier_ev": null, "hole_barrier_ev": null, "r2scan_gap_at_one_k_point_ev": 0.94}, "mean_of_all_stacks": {"electron_barrier_ev": null, "hole_barrier_ev": null, "percent_with_a_gap": 100.0}, "partly_crystallised": false, "strongest_bragg_peak_of_the_cations": 0.199, "mean_atom_of_the_channel_faces": {"bonds_to_insulator_anions": 2.0, "bonds_to_insulator_cations": 0.0, "bonds_along_the_face": 0.0, "share_with_under_four_bonds": 0.0}, "largest_force_left_ev_angstrom": 0.055, "quench_ps": 13.8, "structure_from_learned_potential": {"lattice_angstrom": [[10.88, 0.0, 0.0], [0.0, 10.88, 0.0], [0.0, 0.0, 30.492]], "sites_fractional": [["Si", 0.9609, 0.9822, 0.4506], ["Si", 0.2678, 0.2679, 0.4513], ["Si", 0.9791, 0.4839, 0.4464], ["Si", 0.2662, 0.7649, 0.4536], ["Si", 0.4718, 0.9721, 0.444], ["Si", 0.7716, 0.2752, 0.4477], ["Si", 0.4727, 0.4775, 0.4484], ["Si", 0.7651, 0.7633, 0.447], ["Si", 0.1243, 0.3722, 0.4046], ["Si", 0.3678, 0.1235, 0.4037], ["Si", 0.1203, 0.876, 0.4089], ["Si", 0.3686, 0.6244, 0.4045], ["Si", 0.6202, 0.3746, 0.4044], ["Si", 0.8689, 0.1256, 0.4021], ["Si", 0.6206, 0.8683, 0.4016], ["Si", 0.8741, 0.6254, 0.4017], ["Si", 0.0005, 0.2479, 0.3581], ["Si", 0.2431, 0.9981, 0.3593], ["Si", 0.0023, 0.7518, 0.3589], ["Si", 0.2467, 0.499, 0.3584], ["Si", 0.4986, 0.2466, 0.3586], ["Si", 0.7451, 0.9986, 0.3574], ["Si", 0.4963, 0.7441, 0.3575], ["Si", 0.7464, 0.4991, 0.358], ["Si", 0.125, 0.125, 0.3122], ["Si", 0.375, 0.375, 0.3122], ["Si", 0.125, 0.625, 0.3122], ["Si", 0.375, 0.875, 0.3122], ["Si", 0.625, 0.125, 0.3122], ["Si", 0.875, 0.375, 0.3122], ["Si", 0.625, 0.625, 0.3122], ["Si", 0.875, 0.875, 0.3122], ["Si", 0.0, 0.0, 0.2676], ["Si", 0.25, 0.25, 0.2676], ["Si", 0.0, 0.5, 0.2676], ["Si", 0.25, 0.75, 0.2676], ["Si", 0.5, 0.0, 0.2676], ["Si", 0.75, 0.25, 0.2676], ["Si", 0.5, 0.5, 0.2676], ["Si", 0.75, 0.75, 0.2676], ["Si", 0.125, 0.375, 0.223], ["Si", 0.375, 0.125, 0.223], ["Si", 0.125, 0.875, 0.223], ["Si", 0.375, 0.625, 0.223], ["Si", 0.625, 0.375, 0.223], ["Si", 0.875, 0.125, 0.223], ["Si", 0.625, 0.875, 0.223], ["Si", 0.875, 0.625, 0.223], ["Si", 0.0, 0.25, 0.1784], ["Si", 0.25, 0.0, 0.1784], ["Si", 0.0, 0.75, 0.1784], ["Si", 0.25, 0.5, 0.1784], ["Si", 0.5, 0.25, 0.1784], ["Si", 0.75, 0.0, 0.1784], ["Si", 0.5, 0.75, 0.1784], ["Si", 0.75, 0.5, 0.1784], ["Si", 0.125, 0.125, 0.1338], ["Si", 0.375, 0.375, 0.1338], ["Si", 0.125, 0.625, 0.1338], ["Si", 0.375, 0.875, 0.1338], ["Si", 0.625, 0.125, 0.1338], ["Si", 0.875, 0.375, 0.1338], ["Si", 0.625, 0.625, 0.1338], ["Si", 0.875, 0.875, 0.1338], ["Si", 0.9994, 0.0007, 0.0875], ["Si", 0.2496, 0.2508, 0.0875], ["Si", 0.0009, 0.4996, 0.0878], ["Si", 0.2507, 0.7524, 0.0881], ["Si", 0.501, 0.001, 0.0872], ["Si", 0.7522, 0.2488, 0.0876], ["Si", 0.4993, 0.5031, 0.0906], ["Si", 0.7514, 0.7511, 0.0898], ["Si", 0.1272, 0.3802, 0.0412], ["Si", 0.3756, 0.1247, 0.0416], ["Si", 0.1265, 0.8752, 0.0423], ["Si", 0.3851, 0.6348, 0.0447], ["Si", 0.624, 0.3794, 0.0467], ["Si", 0.8788, 0.1287, 0.0402], ["Si", 0.6363, 0.8806, 0.0438], ["Si", 0.8767, 0.6289, 0.0448], ["Si", 0.0215, 0.2376, 0.9948], ["Si", 0.2252, 0.0235, 0.997], ["Si", 0.9902, 0.7597, 0.9975], ["Si", 0.2825, 0.4894, 0.002], ["Si", 0.4857, 0.2746, 0.0008], ["Si", 0.7822, 0.976, 0.9956], ["Si", 0.5279, 0.7454, 0.9988], ["Si", 0.7254, 0.5272, 0.0037], ["O", 0.4486, 0.0239, 0.587], ["O", 0.9977, 0.5244, 0.5921], ["O", 0.7801, 0.9035, 0.844], ["O", 0.7421, 0.9994, 0.9449], ["O", 0.9019, 0.1514, 0.6074], ["Zr", 0.5026, 0.3504, 0.7289], ["O", 0.5156, 0.879, 0.8448], ["Zr", 0.2839, 0.2999, 0.8285], ["O", 0.7765, 0.3594, 0.6165], ["O", 0.5229, 0.5293, 0.4945], ["O", 0.9319, 0.0776, 0.878], ["O", 0.3796, 0.9409, 0.778], ["Zr", 0.6673, 0.1027, 0.7214], ["Zr", 0.5344, 0.2542, 0.8888], ["O", 0.5175, 0.5076, 0.5925], ["O", 0.874, 0.3818, 0.4579], ["O", 0.9322, 0.8037, 0.753], ["Zr", 0.4388, 0.1406, 0.6368], ["O", 0.0855, 0.1444, 0.7298], ["O", 0.2222, 0.2214, 0.4998], ["O", 0.3154, 0.0793, 0.6767], ["O", 0.26, 0.5545, 0.9552], ["Zr", 0.9059, 0.6801, 0.616], ["O", 0.5451, 0.2364, 0.9542], ["O", 0.484, 0.8175, 0.9547], ["O", 0.4856, 0.702, 0.7911], ["O", 0.5095, 0.564, 0.91], ["O", 0.0042, 0.997, 0.8009], ["O", 0.1234, 0.1293, 0.9845], ["O", 0.246, 0.921, 0.8514], ["Zr", 0.9149, 0.6363, 0.7218], ["Zr", 0.0582, 0.801, 0.8031], ["Zr", 0.8564, 0.901, 0.9033], ["O", 0.9987, 0.6441, 0.822], ["Zr", 0.5016, 0.0636, 0.8128], ["O", 0.2361, 0.8431, 0.6404], ["O", 0.8088, 0.5971, 0.6681], ["Ta", 0.2218, 0.5108, 0.7706], ["O", 0.237, 0.1282, 0.803], ["O", 0.0139, 0.275, 0.5505], ["Zr", 0.6729, 0.4928, 0.6332], ["O", 0.8533, 0.1395, 0.7555], ["Zr", 0.9633, 0.3049, 0.7475], ["O", 0.3675, 0.3511, 0.8893], ["Zr", 0.6624, 0.7903, 0.8066], ["O", 0.7294, 0.0371, 0.5643], ["Zr", 0.9765, 0.992, 0.7259], ["O", 0.0115, 0.9726, 0.6549], ["O", 0.3407, 0.5668, 0.7289], ["O", 0.7151, 0.7062, 0.4926], ["Zr", 0.3368, 0.5389, 0.8968], ["O", 0.7415, 0.6078, 0.5856], ["Zr", 0.7394, 0.4528, 0.8114], ["O", 0.8721, 0.2881, 0.824], ["Zr", 0.2343, 0.6927, 0.685], ["O", 0.9713, 0.2883, 0.948], ["O", 0.357, 0.2483, 0.5837], ["Zr", 0.1136, 0.0535, 0.8507], ["O", 0.4586, 0.2427, 0.8236], ["O", 0.1511, 0.9076, 0.7369], ["O", 0.8964, 0.8754, 0.9815], ["O", 0.2212, 0.7072, 0.5002], ["Ta", 0.359, 0.7998, 0.8166], ["O", 0.7019, 0.6277, 0.8353], ["O", 0.1621, 0.0566, 0.578], ["O", 0.2429, 0.4607, 0.5554], ["Zr", 0.1269, 0.5939, 0.5421], ["Zr", 0.9659, 0.3454, 0.6193], ["O", 0.2794, 0.5009, 0.8299], ["Zr", 0.5195, 0.6557, 0.7257], ["O", 0.028, 0.5364, 0.4933], ["O", 0.5665, 0.5092, 0.6894], ["O", 0.8264, 0.8451, 0.6109], ["O", 0.2267, 0.7098, 0.791], ["O", 0.6316, 0.6394, 0.985], ["Zr", 0.6906, 0.5621, 0.9054], ["O", 0.1543, 0.3089, 0.6173], ["O", 0.5374, 0.0272, 0.4875], ["Zr", 0.2593, 0.0575, 0.7381], ["O", 0.6184, 0.0832, 0.6553], ["Zr", 0.8162, 0.095, 0.8224], ["O", 0.2685, 0.9678, 0.9499], ["O", 0.1054, 0.377, 0.783], ["O", 0.6888, 0.7257, 0.746], ["O", 0.3443, 0.7287, 0.8761], ["O", 0.096, 0.4827, 0.8915], ["Zr", 0.7983, 0.0125, 0.6301], ["Ta", 0.1132, 0.9125, 0.6107], ["O", 0.3783, 0.3766, 0.9922], ["O", 0.0198, 0.837, 0.8723], ["O", 0.372, 0.372, 0.4612], ["O", 0.2657, 0.5699, 0.641], ["O", 0.8636, 0.4916, 0.8763], ["Zr", 0.353, 0.4318, 0.6102], ["O", 0.8038, 0.9843, 0.6964], ["Zr", 0.8708, 0.1513, 0.5382], ["O", 0.4846, 0.1458, 0.7437], ["O", 0.6735, 0.2807, 0.7189], ["O", 0.8114, 0.7181, 0.9085], ["O", 0.9688, 0.3515, 0.6858], ["O", 0.6502, 0.394, 0.8698], ["Zr", 0.5658, 0.962, 0.5465], ["O", 0.3722, 0.8702, 0.4632], ["O", 0.0209, 0.7087, 0.669], ["O", 0.8636, 0.8709, 0.4607], ["Zr", 0.9817, 0.3409, 0.8856], ["O", 0.3264, 0.359, 0.7624], ["O", 0.4385, 0.3214, 0.6614], ["Zr", 0.9862, 0.6359, 0.8894], ["O", 0.4416, 0.0738, 0.884], ["O", 0.1016, 0.5912, 0.7323], ["Ta", 0.1877, 0.2269, 0.5621], ["O", 0.4085, 0.7655, 0.6956], ["O", 0.533, 0.7856, 0.5541], ["Zr", 0.3925, 0.9075, 0.9074], ["O", 0.1329, 0.2332, 0.8678], ["O", 0.866, 0.478, 0.759], ["O", 0.06, 0.7695, 0.5785], ["O", 0.6569, 0.141, 0.8498], ["O", 0.7658, 0.4712, 0.9569], ["O", 0.7489, 0.2223, 0.4973], ["O", 0.6585, 0.9968, 0.7802], ["Zr", 0.6076, 0.6311, 0.539], ["O", 0.9728, 0.0476, 0.4993], ["O", 0.0324, 0.6942, 0.9529], ["O", 0.5874, 0.4553, 0.7756]]}, "structure_after_r2scan": {"lattice_angstrom": [[10.88, 0.0, 0.0], [0.0, 10.88, 0.0], [0.0, 0.0, 30.492]], "sites_fractional": [["Si", 0.9616, 0.9794, 0.4483], ["Si", 0.267, 0.266, 0.4511], ["Si", 0.9774, 0.4821, 0.4453], ["Si", 0.2692, 0.7638, 0.4497], ["Si", 0.4727, 0.9724, 0.4428], ["Si", 0.7731, 0.2713, 0.4459], ["Si", 0.4722, 0.4748, 0.4467], ["Si", 0.7647, 0.7619, 0.4454], ["Si", 0.124, 0.371, 0.4048], ["Si", 0.3672, 0.1232, 0.4035], ["Si", 0.1207, 0.875, 0.4078], ["Si", 0.3704, 0.6221, 0.4029], ["Si", 0.6204, 0.3719, 0.4041], ["Si", 0.8705, 0.1238, 0.4009], ["Si", 0.6208, 0.8685, 0.4012], ["Si", 0.8734, 0.6238, 0.401], ["Si", 0.001, 0.248, 0.3576], ["Si", 0.2433, 0.9976, 0.3586], ["Si", 0.0014, 0.7509, 0.3583], ["Si", 0.2462, 0.4974, 0.3579], ["Si", 0.4978, 0.2461, 0.3581], ["Si", 0.7451, 0.9977, 0.3568], ["Si", 0.4969, 0.7442, 0.3567], ["Si", 0.7459, 0.4975, 0.3576], ["Si", 0.125, 0.125, 0.3122], ["Si", 0.375, 0.375, 0.3122], ["Si", 0.125, 0.625, 0.3122], ["Si", 0.375, 0.875, 0.3122], ["Si", 0.625, 0.125, 0.3122], ["Si", 0.875, 0.375, 0.3122], ["Si", 0.625, 0.625, 0.3122], ["Si", 0.875, 0.875, 0.3122], ["Si", 0.0, 0.0, 0.2676], ["Si", 0.25, 0.25, 0.2676], ["Si", 0.0, 0.5, 0.2676], ["Si", 0.25, 0.75, 0.2676], ["Si", 0.5, 0.0, 0.2676], ["Si", 0.75, 0.25, 0.2676], ["Si", 0.5, 0.5, 0.2676], ["Si", 0.75, 0.75, 0.2676], ["Si", 0.125, 0.375, 0.223], ["Si", 0.375, 0.125, 0.223], ["Si", 0.125, 0.875, 0.223], ["Si", 0.375, 0.625, 0.223], ["Si", 0.625, 0.375, 0.223], ["Si", 0.875, 0.125, 0.223], ["Si", 0.625, 0.875, 0.223], ["Si", 0.875, 0.625, 0.223], ["Si", 0.0, 0.25, 0.1784], ["Si", 0.25, 0.0, 0.1784], ["Si", 0.0, 0.75, 0.1784], ["Si", 0.25, 0.5, 0.1784], ["Si", 0.5, 0.25, 0.1784], ["Si", 0.75, 0.0, 0.1784], ["Si", 0.5, 0.75, 0.1784], ["Si", 0.75, 0.5, 0.1784], ["Si", 0.125, 0.125, 0.1338], ["Si", 0.375, 0.375, 0.1338], ["Si", 0.125, 0.625, 0.1338], ["Si", 0.375, 0.875, 0.1338], ["Si", 0.625, 0.125, 0.1338], ["Si", 0.875, 0.375, 0.1338], ["Si", 0.625, 0.625, 0.1338], ["Si", 0.875, 0.875, 0.1338], ["Si", 0.9995, 0.0002, 0.0875], ["Si", 0.25, 0.2501, 0.0874], ["Si", 0.0013, 0.4991, 0.0875], ["Si", 0.2508, 0.7524, 0.088], ["Si", 0.5004, 0.001, 0.0873], ["Si", 0.752, 0.2489, 0.0877], ["Si", 0.5002, 0.5025, 0.0903], ["Si", 0.753, 0.7491, 0.09], ["Si", 0.1279, 0.3791, 0.0408], ["Si", 0.3751, 0.1242, 0.0407], ["Si", 0.1264, 0.875, 0.0416], ["Si", 0.3845, 0.6339, 0.0445], ["Si", 0.6242, 0.3777, 0.0458], ["Si", 0.8786, 0.1289, 0.0402], ["Si", 0.6368, 0.879, 0.0448], ["Si", 0.877, 0.6278, 0.0436], ["Si", 0.0231, 0.235, 0.9953], ["Si", 0.2245, 0.0227, 0.9962], ["Si", 0.9873, 0.7632, 0.9971], ["Si", 0.2824, 0.4892, 0.0019], ["Si", 0.4834, 0.2757, 0.0004], ["Si", 0.7794, 0.9771, 0.9971], ["Si", 0.5322, 0.7417, 0.0005], ["Si", 0.7269, 0.5236, 0.0028], ["O", 0.4462, 0.0216, 0.5871], ["O", 0.9963, 0.5178, 0.5915], ["O", 0.7679, 0.909, 0.8447], ["O", 0.7334, 0.0028, 0.9468], ["O", 0.889, 0.1575, 0.6087], ["Zr", 0.496, 0.3547, 0.7278], ["O", 0.5067, 0.8846, 0.8444], ["Zr", 0.2715, 0.3065, 0.829], ["O", 0.7752, 0.3705, 0.6147], ["O", 0.5237, 0.5284, 0.4925], ["O", 0.9181, 0.0854, 0.8777], ["O", 0.3773, 0.9482, 0.7775], ["Zr", 0.6612, 0.1078, 0.7209], ["Zr", 0.5245, 0.2613, 0.8886], ["O", 0.5194, 0.5065, 0.5907], ["O", 0.8727, 0.3795, 0.4573], ["O", 0.9326, 0.806, 0.7517], ["Zr", 0.4343, 0.1383, 0.6372], ["O", 0.0787, 0.1536, 0.7326], ["O", 0.2217, 0.2164, 0.5], ["O", 0.3129, 0.08, 0.6785], ["O", 0.2565, 0.5576, 0.9554], ["Zr", 0.9127, 0.6727, 0.6124], ["O", 0.5416, 0.2377, 0.9532], ["O", 0.4937, 0.8177, 0.9559], ["O", 0.4785, 0.7083, 0.7901], ["O", 0.5015, 0.5755, 0.9069], ["O", 0.9882, 0.0052, 0.8014], ["O", 0.1225, 0.1266, 0.9814], ["O", 0.2076, 0.9104, 0.8369], ["Zr", 0.9148, 0.6402, 0.7207], ["Zr", 0.0595, 0.8108, 0.8033], ["Zr", 0.845, 0.9071, 0.9042], ["O", 0.0109, 0.6503, 0.8233], ["Zr", 0.4941, 0.0718, 0.813], ["O", 0.218, 0.845, 0.641], ["O", 0.8091, 0.6059, 0.6668], ["Ta", 0.2191, 0.516, 0.7697], ["O", 0.2307, 0.132, 0.8055], ["O", 0.0092, 0.2637, 0.5499], ["Zr", 0.6708, 0.5008, 0.6329], ["O", 0.8433, 0.1449, 0.7538], ["Zr", 0.9575, 0.3098, 0.7485], ["O", 0.3572, 0.3596, 0.8892], ["Zr", 0.654, 0.7954, 0.8066], ["O", 0.7298, 0.022, 0.5653], ["Zr", 0.9688, 0.9981, 0.7268], ["O", 0.0099, 0.9919, 0.66], ["O", 0.3412, 0.5642, 0.7281], ["O", 0.7156, 0.7052, 0.4915], ["Zr", 0.3286, 0.5465, 0.8966], ["O", 0.7389, 0.6246, 0.5862], ["Zr", 0.733, 0.4589, 0.8114], ["O", 0.8614, 0.294, 0.8215], ["Zr", 0.2332, 0.6912, 0.6824], ["O", 0.9693, 0.289, 0.9491], ["O", 0.3489, 0.2417, 0.5836], ["Zr", 0.0976, 0.058, 0.8513], ["O", 0.4474, 0.2491, 0.8241], ["O", 0.1441, 0.9176, 0.7394], ["O", 0.8928, 0.8781, 0.9806], ["O", 0.2256, 0.7022, 0.4959], ["Ta", 0.3502, 0.8071, 0.8154], ["O", 0.695, 0.6338, 0.8347], ["O", 0.1427, 0.0448, 0.5787], ["O", 0.2503, 0.4659, 0.5538], ["Zr", 0.1327, 0.5966, 0.5386], ["Zr", 0.9628, 0.3438, 0.6196], ["O", 0.2728, 0.5094, 0.8296], ["Zr", 0.5165, 0.6583, 0.7256], ["O", 0.0245, 0.5367, 0.4921], ["O", 0.564, 0.5137, 0.688], ["O", 0.8919, 0.8649, 0.606], ["O", 0.2271, 0.712, 0.7862], ["O", 0.6312, 0.6345, 0.9831], ["Zr", 0.6843, 0.5672, 0.9063], ["O", 0.1489, 0.3046, 0.6148], ["O", 0.535, 0.0284, 0.4871], ["Zr", 0.2512, 0.0661, 0.7396], ["O", 0.6152, 0.0856, 0.6548], ["Zr", 0.8049, 0.1002, 0.8218], ["O", 0.2707, 0.9651, 0.9489], ["O", 0.1007, 0.3833, 0.7833], ["O", 0.6818, 0.7353, 0.7456], ["O", 0.334, 0.7471, 0.8767], ["O", 0.0859, 0.4875, 0.8931], ["Zr", 0.8019, 0.0145, 0.6307], ["Ta", 0.0854, 0.904, 0.6126], ["O", 0.3786, 0.3789, 0.9892], ["O", 0.0066, 0.8465, 0.8736], ["O", 0.3712, 0.3702, 0.4607], ["O", 0.2665, 0.5669, 0.6395], ["O", 0.8564, 0.4989, 0.8742], ["Zr", 0.3523, 0.4297, 0.6074], ["O", 0.7951, 0.9827, 0.6962], ["Zr", 0.8675, 0.1415, 0.5366], ["O", 0.4812, 0.1552, 0.7447], ["O", 0.6659, 0.2857, 0.7163], ["O", 0.803, 0.7221, 0.9084], ["O", 0.9624, 0.3541, 0.6859], ["O", 0.6412, 0.4005, 0.8693], ["Zr", 0.5606, 0.9596, 0.5457], ["O", 0.3736, 0.8692, 0.4611], ["O", 0.0211, 0.7131, 0.6663], ["O", 0.8635, 0.8693, 0.4588], ["Zr", 0.9717, 0.3477, 0.8877], ["O", 0.3188, 0.3603, 0.7626], ["O", 0.4353, 0.3208, 0.6604], ["Zr", 0.9791, 0.6439, 0.8895], ["O", 0.4315, 0.0767, 0.8829], ["O", 0.0999, 0.5887, 0.729], ["Ta", 0.1801, 0.2115, 0.5618], ["O", 0.4071, 0.7635, 0.6926], ["O", 0.5264, 0.7836, 0.5511], ["Zr", 0.4038, 0.9065, 0.9102], ["O", 0.1178, 0.2407, 0.8664], ["O", 0.861, 0.487, 0.7588], ["O", 0.0709, 0.7506, 0.576], ["O", 0.647, 0.1495, 0.8494], ["O", 0.7651, 0.4699, 0.9549], ["O", 0.7502, 0.2144, 0.4956], ["O", 0.6526, 0.0041, 0.7805], ["Zr", 0.6058, 0.6309, 0.537], ["O", 0.9731, 0.0441, 0.4975], ["O", 0.0298, 0.7004, 0.9517], ["O", 0.5824, 0.4618, 0.7739]]}, "definitions": "The barrier for holes is the channel's valence edge less the insulator's, and that for electrons is the insulator's conduction edge less the channel's. By our own rule, the glass's valence edge passes over one filled level for every 20 anions, which in oxides usually puts it 0.2 to 0.7 eV under the highest, and with nitrogen can put it further. Its conduction edge passes over up to as many empty levels that are spread over fewer than ten atoms.", "run_times": ["r²SCAN and HSE06 on the channel's crystal in our DFT code (8 atoms): 26 s on 16 vCPUs (Intel Xeon).", "melt, quench and vibrations of the glass with PET-MAD, 6 runs (107 atoms): 2,308 to 2,404 s each on 4 vCPUs (AMD EPYC).", "r²SCAN relaxation of the glass in our DFT code, 6 runs (107 atoms): 113 to 614 s each on 16 vCPUs (AMD EPYC, Intel Xeon).", "levels of the glass in our DFT code, once with HSE06 and twice with dielectric-dependent PBE0, 6 runs (107 atoms): 336 to 632 s each on 16 vCPUs (AMD EPYC, Intel Xeon).", "melt and quench of the insulator on the channel with PET-MAD, 10 runs (214 atoms): 553 to 1,282 s each on 16 vCPUs (AMD EPYC, Intel Xeon).", "r²SCAN relaxation of the stack in our DFT code, 10 runs (214 atoms): 84 to 175 s each on 16 vCPUs (AMD EPYC, Intel Xeon)."]}